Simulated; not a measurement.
{"material": "amorphous SiO₂/largely crystalline HfO₂ with an oxide layer of 75% Th and 25% Ge", "family": "dipole layers between amorphous silica and largely crystalline hafnia", "design": {"dopant": "Ge", "codopant": "Th", "share": 75}, "added_cations_1e14_per_cm2": {"Ge": 1.81, "Th": 5.44}, "method": "Learned potentials made this structure. NEP89 quenched the two films, and PET-MAD relaxed them, and then, with every mass set to 25 u, melted the middle of the stack at 5000 K, held it at 3200 K for 4.5 ps, cooled it to 1400 K in 9 ps and then to 100 K, and relaxed it. r²SCAN at 500 eV (PAW, Γ point, dipole correction) then relaxed it for up to 12 steps, towards 0.12 eV/Å. Atoms tagged 0 stayed where the potentials put them, and those tagged 2 moved as one body. The undoped stacks' and crystalline oxides' values were calculated beforehand in the DFT code, with the same PAW files. A threshold shift is the vacuum step of a blank, which is the same stack with a layer of HfO₂, less this stack's.", "check_against_measurements": "This method missed its check: for six elements, differences between mean shifts were 0.32 V off, where 0.25 was allowed and predicting no change gives 0.44. That supports a large change's direction, and not its size. The other quantities are unchecked. No measured shift was compared for Ge. No measured shift was compared for Th.", "limits": "There is no silicon channel, gate metal or fixed charge, and the layer was put at the interface by hand. The potentials have no explicit long-range electrostatics. PET-MAD's energies favour large dipoles more than r²SCAN's do, so it probably exaggerates differences between layers. The slab's free faces can set its gap. The melt's height is fixed by an assumed volume for each oxide, which the added thickness mostly repeats.", "note": "This is one small glass. Its step scatters from glass to glass by 0.6 to 1.2 V, depending on the layer, so only the mean of many is a prediction. A state's shares are as the DFT code divides it among the atoms, and another division would give other shares.", "zero_of_the_shifts": "The blank only adds HfO₂ to HfO₂, which should shift nothing, yet its vacuum step lies 0.26 ± 0.05 V from that of the stack with no layer, for an unknown cause. So the zero of these shifts is unsure by about that much, and those from the blank were mostly more negative than the measured ones.", "threshold_shift_of_all_cells_V": {"mean": -0.305, "standard_error": 0.062, "cells": 126, "mean_from_the_stack_with_no_layer": -0.036}, "r2SCAN": {"vacuum_step_hafnia_less_silica_eV": -0.761, "slab_gap_eV": 4.494, "highest_filled_state_shares": {"O": 0.95, "Si": 0.0, "Hf": 0.05, "Ge": 0.0, "Th": 0.0}, "lowest_empty_state_shares": {"O": 0.5, "Si": 0.04, "Hf": 0.12, "Ge": 0.03, "Th": 0.32}, "threshold_shift_V": -0.123, "largest_force_left_eV_per_angstrom": 0.536, "dopants": {"Ge": {"effective_coordination_number": 4.35, "oxygen_bond_angstrom": 1.792, "share_of_its_oxygens_on_Si": 0.0, "share_of_its_oxygens_on_Hf": 0.78}, "Th": {"effective_coordination_number": 5.52, "oxygen_bond_angstrom": 2.319, "share_of_its_oxygens_on_Si": 0.29, "share_of_its_oxygens_on_Hf": 0.57}}, "Si_O_Si_bridges": 43, "oxygens_on_one_Si": 9, "O_O_bonds": 0}, "structure_from_the_learned_potentials": {"cell_angstrom": [10.5, 10.5, 30.0], "elements": "O Si O O O O Si O O O Si O O Si O O Si Si Si O O Si O O O Si Si O Si O O O Si O O Si Si O O Si O Si O Si O O O O Si Si O O Si O O Si O O Si O O O O O O O Si O O O Si O O O Hf O O O O O Hf O O Hf O O Hf O O O Hf O O O Hf O O O Hf O Hf O O O O O O O O O O O Hf O O Hf Hf Hf O O Hf O O Hf Hf Hf Hf Hf Hf Hf O O O Hf Hf Hf O O O O O O Hf O O O Ge O O O O Th O Th O O O Ge O O O Th Th O Th O O Th", "tags": "010010001011001101110100101100110100100110001000000100100001011101101111112212221112112212212112212111222112122222112122222121222111111121111212111111111111111111111111", "positions_angstrom": [[7.891, 5.193, 6.637], [9.383, 1.639, 10.485], [6.822, 0.282, 8.366], [1.609, 0.13, 8.317], [1.6, 1.456, 10.648], [0.536, 1.276, 6.195], [8.693, 3.921, 7.301], [8.406, 7.182, 8.338], [4.332, 7.525, 10.181], [0.491, 7.145, 8.23], [9.159, 4.425, 10.432], [7.828, 1.879, 10.157], [2.058, 3.404, 5.687], [9.74, 7.282, 9.276], [10.035, 5.914, 10.388], [7.292, 9.168, 10.184], [4.563, 2.6, 8.575], [0.944, 6.155, 11.549], [1.833, 3.593, 13.211], [8.045, 4.714, 11.506], [5.439, 8.671, 8.07], [8.599, 9.298, 11.112], [3.94, 5.146, 5.548], [1.858, 6.798, 5.957], [0.507, 7.312, 12.508], [4.308, 0.776, 6.246], [6.852, 4.728, 12.609], [0.248, 9.573, 14.206], [6.03, 9.64, 9.22], [7.02, 7.79, 6.164], [4.986, 8.444, 12.545], [6.511, 8.845, 20.752], [7.302, 1.797, 8.632], [9.778, 8.554, 10.213], [4.41, 7.724, 5.802], [0.564, 7.515, 6.634], [5.678, 7.369, 13.535], [9.622, 7.086, 6.006], [4.414, 2.258, 5.498], [4.278, 3.731, 11.154], [3.225, 8.679, 16.612], [1.221, 1.483, 9.119], [6.127, 2.892, 8.673], [3.434, 6.524, 6.284], [7.174, 4.194, 14.108], [3.928, 3.719, 7.621], [5.436, 10.142, 5.889], [4.317, 1.161, 7.838], [8.194, 6.815, 6.757], [3.628, 3.622, 6.032], [8.135, 2.38, 7.348], [1.086, 2.185, 13.394], [0.884, 2.815, 6.616], [3.536, 6.479, 7.894], [10.067, 1.341, 9.075], [1.424, 10.497, 6.695], [8.848, 4.271, 8.861], [2.868, 0.084, 5.959], [5.616, 8.594, 6.453], [9.918, 3.104, 10.983], [0.703, 9.109, 6.376], [6.498, 6.3, 12.61], [3.242, 3.556, 12.376], [4.914, 10.006, 10.315], [10.112, 3.799, 6.527], [4.066, 2.503, 10.112], [3.477, 6.334, 9.552], [1.507, 2.741, 8.132], [4.156, 4.991, 10.141], [8.415, 8.657, 12.53], [4.196, 8.802, 11.178], [2.032, 6.341, 10.363], [4.63, 6.432, 14.374], [5.957, 10.21, 17.119], [9.979, 0.884, 22.973], [8.231, 10.268, 22.686], [9.975, 1.106, 20.848], [6.479, 9.946, 24.498], [8.23, 7.544, 22.494], [8.227, 2.294, 22.486], [7.91, 4.265, 16.108], [2.972, 6.785, 20.76], [4.558, 4.2, 19.288], [4.728, 8.798, 24.075], [9.957, 8.731, 20.061], [7.925, 3.808, 18.246], [1.228, 8.8, 24.078], [1.228, 5.021, 22.688], [9.72, 1.455, 16.784], [4.728, 10.268, 22.683], [8.228, 3.545, 24.072], [6.678, 3.632, 20.552], [8.229, 5.019, 22.686], [6.69, 8.049, 14.595], [8.226, 7.636, 20.325], [2.98, 2.253, 24.442], [2.983, 7.504, 24.451], [8.244, 6.279, 18.77], [6.478, 6.133, 22.977], [6.418, 1.11, 20.898], [1.073, 2.2, 20.252], [5.895, 2.662, 16.052], [4.726, 5.02, 22.687], [6.475, 7.505, 24.446], [6.478, 2.253, 24.44], [9.928, 4.177, 16.656], [5.414, 6.974, 18.591], [4.725, 7.545, 22.491], [1.829, 8.502, 18.753], [4.726, 2.294, 22.486], [9.975, 2.252, 24.445], [1.228, 10.269, 22.685], [2.978, 0.884, 22.971], [1.225, 7.547, 22.496], [7.737, 8.854, 18.639], [8.222, 2.338, 20.343], [8.23, 8.797, 24.077], [2.142, 7.021, 17.241], [2.977, 9.946, 24.498], [1.225, 2.296, 22.488], [4.727, 3.545, 24.072], [9.98, 9.944, 24.502], [9.976, 7.502, 24.454], [1.017, 7.413, 20.323], [9.978, 6.135, 22.98], [9.852, 4.764, 18.641], [1.227, 3.547, 24.074], [6.48, 0.882, 22.97], [2.977, 6.135, 22.979], [6.37, 10.285, 19.302], [4.34, 9.483, 19.418], [3.0, 1.687, 20.754], [8.065, 0.919, 18.925], [6.355, 5.064, 19.06], [4.814, 7.684, 20.365], [4.836, 2.61, 20.387], [6.478, 4.693, 24.5], [8.409, 6.135, 15.728], [6.241, 5.24, 16.827], [9.918, 6.278, 20.859], [6.439, 6.291, 20.818], [9.978, 4.692, 24.502], [2.902, 10.122, 18.07], [2.976, 4.693, 24.502], [5.255, 1.54, 18.727], [9.828, 3.571, 20.259], [1.798, 9.236, 15.283], [2.262, 3.955, 14.75], [3.234, 5.454, 16.925], [2.821, 9.982, 14.111], [1.124, 7.546, 15.602], [6.908, 7.703, 16.815], [2.682, 9.192, 11.398], [1.066, 2.381, 16.571], [1.019, 4.772, 12.383], [3.481, 1.27, 16.805], [1.272, 10.305, 16.593], [5.256, 1.327, 16.946], [9.378, 0.289, 11.419], [5.686, 3.807, 11.948], [8.913, 8.776, 16.29], [1.395, 0.072, 12.476], [9.735, 10.088, 18.014], [1.333, 0.792, 18.795], [9.424, 7.763, 14.298], [0.78, 6.242, 18.569], [1.124, 3.408, 18.567], [4.42, 4.537, 15.435]]}, "structure_after_r2SCAN": {"cell_angstrom": [10.5, 10.5, 30.0], "elements": "O Si O O O O Si O O O Si O O Si O O Si Si Si O O Si O O O Si Si O Si O O O Si O O Si Si O O Si O Si O Si O O O O Si Si O O Si O O Si O O Si O O O O O O O Si O O O Si O O O Hf O O O O O Hf O O Hf O O Hf O O O Hf O O O Hf O O O Hf O Hf O O O O O O O O O O O Hf O O Hf Hf Hf O O Hf O O Hf Hf Hf Hf Hf Hf Hf O O O Hf Hf Hf O O O O O O Hf O O O Ge O O O O Th O Th O O O Ge O O O Th Th O Th O O Th", "tags": "010010001011001101110100101100110100100110001000000100100001011101101111112212221112112212212112212111222112122222112122222121222111111121111212111111111111111111111111", "positions_angstrom": [[7.891, 5.193, 6.637], [9.321, 1.662, 10.514], [6.822, 0.282, 8.366], [1.609, 0.13, 8.317], [1.625, 1.598, 10.631], [0.536, 1.276, 6.195], [8.693, 3.921, 7.301], [8.406, 7.182, 8.338], [4.284, 7.61, 10.12], [0.491, 7.145, 8.23], [9.095, 4.482, 10.438], [7.776, 1.863, 10.163], [2.058, 3.404, 5.687], [9.74, 7.282, 9.276], [10.022, 5.952, 10.362], [7.248, 9.184, 10.244], [4.563, 2.6, 8.575], [0.928, 6.217, 11.49], [1.753, 3.696, 13.097], [7.944, 4.966, 11.4], [5.439, 8.671, 8.07], [8.593, 9.288, 11.137], [3.94, 5.146, 5.548], [1.858, 6.798, 5.957], [0.533, 7.292, 12.551], [4.308, 0.776, 6.246], [6.781, 4.955, 12.545], [0.229, 9.765, 14.149], [6.03, 9.64, 9.22], [7.02, 7.79, 6.164], [4.784, 8.679, 12.409], [6.161, 9.532, 20.508], [7.302, 1.797, 8.632], [9.751, 8.575, 10.188], [4.41, 7.724, 5.802], [0.564, 7.515, 6.634], [5.465, 7.636, 13.412], [9.622, 7.086, 6.006], [4.414, 2.258, 5.498], [4.269, 3.799, 11.158], [3.101, 9.366, 16.65], [1.221, 1.483, 9.119], [6.127, 2.892, 8.673], [3.434, 6.524, 6.284], [7.248, 4.492, 14.015], [3.928, 3.719, 7.621], [5.436, 10.142, 5.889], [4.317, 1.161, 7.838], [8.194, 6.815, 6.757], [3.628, 3.622, 6.032], [8.135, 2.38, 7.348], [1.025, 2.308, 13.364], [0.884, 2.815, 6.616], [3.536, 6.479, 7.894], [10.064, 1.366, 9.127], [1.424, 10.497, 6.695], [8.848, 4.271, 8.861], [2.868, 0.084, 5.959], [5.616, 8.594, 6.453], [9.759, 3.139, 11.058], [0.703, 9.109, 6.376], [6.254, 6.479, 12.559], [3.235, 3.643, 12.401], [4.846, 10.104, 10.192], [10.112, 3.799, 6.527], [4.085, 2.562, 10.123], [3.451, 6.387, 9.538], [1.507, 2.741, 8.132], [4.12, 5.058, 10.156], [8.479, 8.606, 12.541], [4.039, 8.94, 11.016], [1.999, 6.434, 10.311], [4.377, 6.798, 14.294], [5.691, 10.836, 16.879], [9.571, 1.636, 22.727], [7.823, 11.02, 22.44], [9.569, 1.829, 20.605], [6.071, 10.698, 24.252], [7.822, 8.296, 22.248], [7.819, 3.046, 22.241], [7.63, 4.716, 16.046], [2.586, 7.478, 20.54], [4.16, 4.781, 19.014], [4.32, 9.55, 23.83], [9.554, 9.447, 19.773], [7.643, 4.393, 18.213], [0.82, 9.552, 23.833], [0.82, 5.773, 22.443], [9.392, 2.1, 16.457], [4.32, 11.021, 22.438], [7.82, 4.297, 23.827], [6.237, 4.312, 20.364], [7.821, 5.771, 22.441], [6.396, 8.47, 14.413], [7.844, 8.336, 20.062], [2.572, 3.005, 24.197], [2.575, 8.256, 24.205], [7.808, 6.94, 18.534], [6.07, 6.885, 22.732], [6.044, 1.816, 20.635], [0.664, 2.903, 20.055], [5.735, 3.223, 15.909], [4.318, 5.773, 22.442], [6.067, 8.257, 24.2], [6.07, 3.005, 24.195], [9.638, 4.842, 16.548], [4.642, 7.544, 18.324], [4.317, 8.297, 22.245], [1.549, 9.302, 18.7], [4.318, 3.046, 22.241], [9.567, 3.004, 24.2], [0.82, 11.022, 22.44], [2.57, 1.636, 22.726], [0.817, 8.299, 22.251], [7.358, 9.498, 18.36], [7.838, 3.075, 20.047], [7.822, 9.549, 23.831], [2.308, 7.562, 17.436], [2.569, 10.698, 24.253], [0.817, 3.049, 22.243], [4.319, 4.297, 23.827], [9.572, 10.696, 24.256], [9.568, 8.254, 24.209], [0.633, 8.18, 20.114], [9.57, 6.887, 22.735], [9.593, 5.5, 18.546], [0.819, 4.3, 23.829], [6.072, 1.634, 22.725], [2.569, 6.888, 22.734], [6.04, 10.952, 19.059], [4.021, 10.189, 19.259], [2.596, 2.289, 20.516], [7.724, 1.584, 18.679], [5.941, 5.688, 18.891], [4.415, 8.395, 20.144], [4.438, 3.221, 20.14], [6.07, 5.446, 24.255], [8.05, 6.604, 15.58], [5.912, 5.763, 16.711], [9.518, 6.999, 20.588], [6.014, 7.014, 20.537], [9.57, 5.445, 24.257], [2.566, 10.891, 17.976], [2.568, 5.446, 24.257], [4.787, 2.114, 18.469], [9.479, 4.306, 20.145], [1.757, 9.662, 15.314], [1.988, 4.292, 14.591], [2.75, 5.76, 16.765], [2.802, 10.235, 14.05], [1.167, 7.986, 15.787], [6.631, 8.226, 16.565], [2.511, 9.305, 11.161], [0.751, 3.087, 16.406], [0.957, 4.754, 12.146], [3.181, 1.996, 16.481], [1.048, 10.876, 16.416], [4.943, 1.896, 16.681], [9.342, 0.3, 11.428], [5.67, 3.923, 11.951], [8.701, 9.184, 16.12], [1.378, 0.195, 12.426], [9.38, 10.731, 17.695], [0.919, 1.572, 18.502], [9.551, 7.918, 14.392], [0.584, 6.94, 18.445], [0.771, 4.154, 18.442], [4.117, 4.948, 15.382]]}, "run_times": ["melt and quench of 2 cells with the learned potential PET-MAD, 64 runs (168 atoms): 3,576 to 6,918 s each on 4 vCPUs (AMD EPYC, Intel Xeon).", "r²SCAN relaxation, 127 runs (168 atoms): 183 to 1,219 s each on 16 vCPUs (AMD EPYC, Intel Xeon).", "HSE06 single point, 4 runs (168 atoms): 518 to 1,259 s each on 16 vCPUs (AMD EPYC, Intel Xeon)."]}